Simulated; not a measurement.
{"formula": "MgNb2O6", "space_group": "Pbcn", "property": "point defect", "of": {"defect": "N on O's site", "site": ["O", "8d", 0.2444, 0.375, 0.4202]}, "method": {"name": "HSE06 supercell at one k-point, with the atoms relaxed from where r²SCAN left them after a search in PBEsol, and corrected for its size, with r²SCAN's changes of energy in a larger supercell of 288 atoms", "program": "VASP 6.6.1, with our DFT code for the band gap and the permittivities, and pydefect 0.10.1 for the correction", "known_error": "Only two deep acceptors' levels were checked, which were 0.06 and 0.13 eV deeper than measured; those tests had no larger supercell and no relaxation in the hybrid."}, "notes": ["The remaining notes are on the crystal's structure and ground state.", "In a wide-gap oxide of Ti, V, Nb, Ta, Mo or W, the gap in r²SCAN is typically 0 to 15% below the measured edge of absorption, by our tests."], "caution": "Some of these results are doubtful; see the notes after them.", "values": {"host_band_gap_eV": 5.31, "stable_charges": [3, 1, 0, -1], "further_charges_may_be_stable": true, "transition_levels": [{"charges": "+3/+1", "above_valence_band_eV": 1.83, "below_conduction_band_eV": 3.48}, {"charges": "+1/0", "above_valence_band_eV": 2.01, "below_conduction_band_eV": 3.3}, {"charges": "0/-1", "above_valence_band_eV": 2.08, "below_conduction_band_eV": 3.23}], "capture_of_a_carrier": {"charge_before": 0, "captures": "electron", "zero_phonon_line_eV": 3.23, "relaxation_energy_eV": 1.14, "mean_phonon_energy_meV": 61, "huang_rhys_factor": 18.8, "classical_barrier_to_nonradiative_capture_eV": 0.96, "emission_peak_if_radiative_eV": 2.09, "emission_width_at_300_K_eV": 0.68}}, "structure": {"cell": {"a": 14.218, "b": 5.716, "c": 5.028}, "sites": [["Mg", "4c", 0, 0.1655, 0.25], ["Nb", "8d", 0.1597, 0.3161, 0.748], ["O", "8d", 0.0793, 0.1154, 0.5904], ["O", "8d", 0.0958, 0.3948, 0.0714], ["O", "8d", 0.2444, 0.375, 0.4202]], "relaxed_in": "r²SCAN", "starting_structure": "a measured one from the Crystallography Open Database"}, "ground_state": {"method": "r²SCAN", "program": "our DFT code", "energy_above_hull_meV_per_atom": 0, "magnetic_order": "none"}, "notes_on_the_results": {"notes": ["Charges from +3 to −1 were calculated, in a supercell of 144 atoms whose images lie 11.4 Å apart. There, at one mean-value k-point, away from Γ, VASP relaxed 123 defect structures with PBEsol, and then, with r²SCAN, the best at each charge that the defect held. A relaxation stops, often at its first step in the second functional, once it is predicted to gain under 4 meV more in the first or 8 meV in the second, and that gain is counted. One that runs out of steps may have up to 50 meV left. The size correction (after Kumagai and Oba) uses a static permittivity of 14 to 32 by axis. Each of three sites of O had its own search through the charges. The numbers here are for the site O3, on which the defect costs least in r²SCAN, to within 0.05 eV, at a charge of 0.", "VASP then relaxed the perfect cell and five of the defect's structures in HSE06, on the same lattice. The perfect cell's atoms moved by up to 0.03 Å, which gained 0.37 eV, and the defect's structures were given the same moves beforehand. The valence-band top is the perfect cell's highest level, moved by r²SCAN's step from its k-point to the true top. The gap of 5.31 eV is HSE06's by our DFT code on r²SCAN's structure, plus the 0.11 eV by which relaxing widened it at the cell's k-point.", "With r²SCAN, VASP also relaxed the states that are stable or nearly so in a larger supercell, of 288 atoms whose images lie 15.2 Å apart, and corrected them likewise. That changed their energies by −0.14 eV at +3, −0.04 eV at +2, −0.04 eV at +1, 0.00 eV at 0 and −0.02 eV at −1. HSE06 wasn't run in that cell, and its energies at those charges are given the same changes. A still larger cell might move a level by up to as much again, either way.", "As the Fermi level rises through the gap, the defect's charge goes from +3 to +1, then 0, then −1. (+3/+1) lies 1.83 eV above the valence-band top and 3.48 eV below the conduction-band bottom. It takes more than one electron at once, but there the charge +2 lies 0.00 eV higher, so near that a negative U isn't shown. (+1/0) lies 2.01 eV above the valence-band top and 3.30 eV below the conduction-band bottom. (0/−1) lies 2.08 eV above the valence-band top and 3.23 eV below the conduction-band bottom.", "Counting from the valence-band top, the study from r²SCAN's energies, in HSE06's gap of 5.20 eV on r²SCAN's structure, has (+3/+2) at 1.64 eV; (+2/0) at 1.78 eV; (0/−1) at 2.10 eV.", "At a charge of −1, it has 3 Nb at 1.92 to 2.21 Å, where O had 3 Nb at 1.94 to 2.30 Å. At a charge of 0, with one unpaired electron and 68% of the atoms' spin on one N, it has 3 Nb at 2.05 to 2.27 Å, where O had 3 Nb at 1.94 to 2.30 Å. At a charge of +1, it has 1 O at 1.48 Å and 2 Nb at 2.18 to 2.26 Å, where O had 3 Nb at 1.94 to 2.30 Å (of which 1 Nb is now 2.15 Å away), and lies 0.6 Å off the site, and one O atom has moved 0.7 Å towards the defect's site. At a charge of +3, it has 2 O at 1.41 to 1.44 Å and 1 Nb at 2.11 Å, where O had 3 Nb at 1.94 to 2.30 Å (of which 2 Nb are now 2.66 to 3.54 Å away), and lies 1.3 Å off the site.", "The defect's own relaxation in HSE06 gained 0.02 eV at +3, 0.02 eV at +2, 0.01 eV at +1, 0.00 eV at 0 and 0.00 eV at −1.", "At a charge of 0 the defect can capture an electron from the conduction-band bottom, which frees 3.23 eV. The atoms then move, by 2.3 amu^½ Å in mass-weighted distance, and give 1.14 eV to phonons, so the emission peaks at 2.09 eV. Of that relaxation, 0.30 eV is the correction for the cell's size, mostly for the ions' polarisation beyond it. The motion and its forces are only those within the cell. By the forces that set off that motion, the phonons' mean energy is 61 meV, and so the Huang–Rhys factor is 19. That makes the band 0.62 eV wide at half its height in the cold, and 0.68 eV at 300 K. The two states' parabolas cross 0.96 eV up, which is the classical barrier to capture without light. Any error in HSE06's gap passes into these energies. Stiff modes rule the phonons' mean energy, so the Huang–Rhys factor is a lower bound. In our one test, HSE06 put the emission of C in GaN 0.6 eV too low.", "The levels on the other sites are only for information, and are from r²SCAN's energies in the first supercell, counted from HSE06's valence-band top. On O2 it costs 0.13 eV more in mid-gap, and has (+3/0) at 1.90 eV; (0/−1) at 2.14 eV. On O1 it costs 0.56 eV more in mid-gap, and has (+3/+2) at 1.44 eV; (+2/+1) at 2.08 eV; (+1/0) at 2.18 eV; (0/−1) at 2.19 eV.", "No charge more positive than +3 was calculated, though it may reach one, so a level may be missing. Only the nearest neighbours are listed, so longer bonds may be left out. An element's sites are numbered in the order in which the structure lists them.", "The charge 0 is stable by only 0.04 eV, which is within this method's error, so it may not be stable at all. In such a compound of Nb, HSE06's gap may be too wide as well as too narrow, and the levels' depths err with it."]}, "run_times": {"this_property": ["Our DFT code, r²SCAN single point (36 atoms, 24 k-points): 10 s on 4 vCPUs (AMD EPYC 9R45).", "Our DFT code, HSE06 single point with band energies (36 atoms, 18 k-points, bands at 6 k-points): 3.7 min on 16 vCPUs (AMD EPYC).", "Our DFT code, r²SCAN single point with band energies (36 atoms, 50 k-points, bands at 4 k-points): 7 s on 16 vCPUs (AMD EPYC).", "Our DFT code, r²SCAN DFPT Γ-point phonons, permittivity and Born charges with their ground state (36 atoms, 24 k-points, further k-points of its own for the field's response): 1.8 min on 16 vCPUs (Intel Xeon).", "pydefect, finite-size charge corrections, 147 runs: 2 to 6 s each on 4 vCPUs, summing to 7.2 min.", "Its runs, timed or not, include those on the perfect crystal, and the semilocal search for the defect's structures."]}}